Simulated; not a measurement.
{"property": "migration barrier of a dopant or an impurity", "host": "ZnSe", "host_structure": "zinc-blende", "guest": "S", "defect": "interstitial S", "charge": 0, "unpaired_electrons": 0, "choice_of_charge": "A rough first look in r²SCAN tried the charges +2, 0 and −2. This one was taken as the lowest of those over part of the gap. It needn't be the stable one at a given Fermi level.", "definition": "The highest point of the lowest path that was found on which the guest can travel without end in at least one direction, counted from the defect's lowest form (a form is a relaxed local minimum), at a fixed charge and spin. As for diffusion in equilibrium, the path needn't pass through that form, though a guest that starts there has to get out of it first. The guest may take a host atom's site while that atom stays beside it (within 3.3 Å for the lowest form, unless the path has a lower one, and about 4.7 Å on the way, or 0.3 Å more in the larger cell). It leaves out the energy to form the defect, and any trapping at others.", "method": "Plane-wave PAW DFT in our DFT code, on the host's r²SCAN lattice, with the supercell fixed and all atoms free. Forms were relaxed from many starts and joined by climbing-image elastic bands, in r²SCAN at 420 eV, in 64 sites with 2×2×2 k-points. The search then went on from its low forms and hops in 128 sites with one mean-value k-point. In all it took 78 relaxations and 62 bands in r²SCAN. r²SCAN's barrier is from single points on the deciding structures, at 520 eV with 2×2×2 k-points. HSE06's adds to each of those the change from r²SCAN to HSE06 in the 64-site cell, where both relaxed the forms and the bands. HSE06 had no search of its own. The barrier has no spin polarisation. Single points at 420 eV, with the searches' k-points, then tested the lowest form and the highest saddle against r²SCAN's triplet and, if that lay under 2.5 eV above, against a start with opposite spins. Warnings about magnetism can come from those. There is no zero-point, thermal, spin–orbit or added dispersion term.", "known_errors": "Against measured barriers of interstitials, r²SCAN missed 13 in covalent semiconductors, mostly silicon, by 0.11 eV on average (at worst 0.75 too low); 5 of H, Li and He in TiO₂, SnO₂ and In₂O₃ by 0.42 eV on average (at worst 1.15 too low); and 10 loosely measured ones, most in nitrides, by 0.43 eV on average (at worst 1.15 too low). HSE06 did about as well. None was of a halogen or in HfO₂, ZrO₂ or Al₂O₃, and a measured barrier can include trapping or be along a harder direction. The search can miss a lower form or path. A second one, with other random starts and twice the effort, moved 3 of 97 barriers by over 0.1 eV. VASP, on the same structures, came within 0.02 eV of 18 r²SCAN barriers of closed-shell defects in hosts with a gap, on average, and 0.11 at worst.", "migration_barrier_eV": {"r2SCAN": 0.28, "HSE06": 0.35}, "r2SCAN_barrier_is_for_travel": "in all three dimensions", "directions": {"about": "These are r²SCAN's as relaxed, and those by extent count from form A. Directions and planes are in the conventional cell, and stand for their equivalents, which together may span more dimensions than one path does. All but the lowest had a lighter search, and so are upper bounds.", "r2SCAN_barriers_by_extent_of_travel_eV": {"in all three dimensions": 0.35}}, "path": {"about": "Structures and energies here are r²SCAN's as relaxed, before the final single points, and energies count from form A. A letter stands for all of a form's copies by symmetry, and a hop may be taken either way. Up to five of the lowest forms are listed, with those on the path. Other atoms than those named may lie well off their sites. A hop's end can differ from its form's energy, since with few k-points the copies do, and since nearly alike structures count as one form.", "forms": {"A": {"r2SCAN_energy_eV": 0.0, "is": "S between the sites. Nearest to the guest are 1 Se at 2.21 Å and 2 Zn at 2.26 to 2.37 Å."}, "B": {"r2SCAN_energy_eV": 0.26, "is": "S on a site of Se, with a displaced Se atom 3.1 Å from it. Nearest to the guest are 4 Zn at 2.31 to 2.42 Å."}}, "hops": [{"hop": 1, "between": ["A", "A"], "largest_moves": "S by 1.9 Å", "r2SCAN_energies_along_it_eV": [0.07, 0.15, 0.25, 0.35, 0.23, 0.12, 0.07], "is_the_highest": true}, {"hop": 2, "between": ["A", "A"], "largest_moves": "Se by 1.3 Å and S by 1.2 Å", "r2SCAN_energies_along_it_eV": [0.07, 0.1, 0.19, 0.07, 0.11, 0.1, 0.07]}], "a_sequence_of_hops_that_repeats": [1, 2], "at_the_highest_saddle": "Nearest to the guest are 1 Zn at 2.17 Å and 2 Se at 2.44 to 2.49 Å."}, "r2SCAN_as_relaxed_by_sites_in_the_supercell_eV": {"64": 0.29, "128": 0.35, "64, for the larger cell's form and saddle": 0.29}, "structures": {"about": "The cells are the host's r²SCAN ones. The atoms are those within 4.5 Å of the guest, in Å from it, as r²SCAN relaxed them. The saddle needn't lie beside the lowest form.", "space_group": "F-43m (216)", "conventional_cell_ang": [[5.666, 0.0, 0.0], [0.0, 5.666, 0.0], [0.0, 0.0, 5.666]], "supercell_ang": [[0.0, 11.332, 11.332], [11.332, 0.0, 11.332], [11.332, 11.332, 0.0]], "lowest_form": ["S 0.00 0.00 0.00", "Se 0.01 -1.94 -1.07", "Zn -1.92 0.61 1.02", "Zn 1.19 0.67 -1.93", "Se -0.33 1.95 2.39", "Zn 1.22 -2.75 0.91", "Se 2.67 1.96 -0.50", "Se 2.48 -1.08 2.24", "Zn 1.13 3.27 0.91", "Se -3.24 1.86 -0.57", "Zn 1.07 0.38 3.65", "Se -0.35 1.84 -3.40", "Zn -2.00 -2.67 -2.11", "Se -3.16 -1.03 2.29", "Zn 3.92 0.38 0.88", "Zn -1.75 3.24 -1.95", "Se 2.51 -0.96 -3.32"], "highest_saddle": ["S 0.00 0.00 0.00", "Zn 0.02 0.04 -2.17", "Se -1.72 -1.72 0.12", "Se 1.76 1.76 0.09", "Zn 0.02 -2.87 1.39", "Zn -2.87 0.02 1.38", "Zn 2.91 0.05 1.37", "Zn 0.04 2.92 1.37", "Se -1.40 1.46 2.74", "Se 1.46 -1.39 2.74", "Se 1.52 -1.47 -3.16", "Se -1.48 1.54 -3.16", "Zn 0.03 0.03 4.13", "Zn 2.83 -2.77 -1.52", "Zn -2.78 2.84 -1.52", "Zn -2.90 -2.89 -1.65", "Se 1.42 -4.20 -0.12", "Se -4.20 1.43 -0.12", "Se 4.26 -1.36 -0.12", "Se -1.36 4.26 -0.12", "Zn 2.95 2.95 -1.63"]}, "warnings_in_any_run_including_those_set_aside": {"cutoff_below_recommended": "The cutoff of 420 eV is below the recommended 500 eV.", "neb_end_point": "The last end point has a residual force of 0.127 eV/Å, so the barrier from this end point is underestimated.", "lost_moment": "An atom or the cell lost its initial magnetic moment."}, "run_times": ["a first look at one charge, with several r²SCAN relaxations side by side, in our DFT code (65 atoms): 1,212 s on 16 vCPUs (AMD EPYC).", "a stretch of the search, which is many r²SCAN relaxations and elastic bands, in our DFT code, 5 runs (65 to 129 atoms): 4,601 to 6,325 s each on 16 vCPUs (AMD EPYC).", "r²SCAN single point, in our DFT code, 2 runs (65 atoms): 75 to 100 s each on 16 vCPUs (AMD EPYC).", "r²SCAN single point, at the higher cutoff and on the finer mesh, in our DFT code, 3 runs (129 atoms): 174 to 247 s each on 16 vCPUs (AMD EPYC).", "relaxations in r²SCAN and then in HSE06, in our DFT code (65 atoms): 371 s on 16 vCPUs (AMD EPYC).", "elastic bands in r²SCAN and then in HSE06, with their ends' relaxations, in our DFT code, 2 runs (65 atoms): 1,253 to 1,560 s each on 16 vCPUs (AMD EPYC).", "HSE06 single point, in our DFT code (65 atoms): 259 s on 16 vCPUs (AMD EPYC).", "r²SCAN single points that test a closed shell against spin-polarised states, in our DFT code, 3 runs (65 to 129 atoms): 215 to 291 s each on 16 vCPUs (AMD EPYC)."]}